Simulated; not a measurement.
{"formula": "Ca8Al2Bi", "space_group": "Immm", "property": "electric field gradients and quadrupole couplings", "method": {"name": "r²SCAN", "program": "dft", "known_error": "In our tests on 74 crystals, none a known magnet or with a U, 83 quadrupole couplings lay typically 10% from the measured ones, but small ones can be far off, and in four salts with nearly degenerate d orbitals Fe's Mössbauer splittings were mostly 1.6 to 3 times too large."}, "notes": ["The gradients are for atoms at rest. Vzz is the tensor's principal value of largest size. A coupling is the size of eQVzz/h, for the isotope's tabulated quadrupole moment Q (Stone, IAEA, INDC(NDS)-0833, 2021, and for Bi arXiv:2503.19488). A site's number counts its element's sites in the structure's order. The gradients are calculated with harder PAW data than usual, which can change the gradients at elements other than Bi by about a tenth.", "Spin–orbit coupling is left out, which can move the gradients at and beside Bi. In our tests it moved some heavy elements' by next to nothing, and Bi's in Bi₂Se₃ by over half.", "The gradients are those of the magnetic state, whose order, uneven filling of the orbitals or slight distortion can give a site a gradient or an asymmetry that the structure's symmetry forbids. Where it makes a site's atoms differ, the largest is given. An NQR line leaves out the hyperfine field of that order, which would split it."], "caution": "Some of these results are doubtful; see the notes after them.", "values": {"sites": {"Ca1": {"Vzz_1e21_V_per_m2": -3.63, "asymmetry": 0.03, "isotope": "43Ca", "quadrupole_coupling_size_MHz": 3.58, "highest_NQR_line_MHz": 0.768}, "Ca2": {"Vzz_1e21_V_per_m2": 0.49, "asymmetry": 0.33, "isotope": "43Ca", "quadrupole_coupling_size_MHz": 0.48, "highest_NQR_line_MHz": 0.102}, "Ca3": {"Vzz_1e21_V_per_m2": 1.52, "asymmetry": 0.65, "isotope": "43Ca", "quadrupole_coupling_size_MHz": 1.5, "highest_NQR_line_MHz": 0.307}, "Al": {"Vzz_1e21_V_per_m2": 1.63, "asymmetry": 0.88, "isotope": "27Al", "quadrupole_coupling_size_MHz": 5.79, "highest_NQR_line_MHz": 1.56}, "Bi": {"Vzz_1e21_V_per_m2": -19.1, "asymmetry": 0.37, "Vzz_axis": "along c", "isotope": "209Bi", "quadrupole_coupling_size_MHz": 195, "highest_NQR_line_MHz": 32.1}}}, "structure": {"cell": {"a": 5.261, "b": 8.494, "c": 15.812}, "sites": [["Ca", "4g", 0, 0.3116, 0], ["Ca", "4i", 0, 0, 0.1545], ["Ca", "8l", 0, 0.2176, 0.3398], ["Al", "4j", 0.5, 0, 0.3112], ["Bi", "2b", 0, 0.5, 0.5]], "relaxed_in": "r²SCAN", "starting_structure": "a calculated one from the Alexandria database"}, "ground_state": {"method": "r²SCAN", "program": "dft", "energy_above_hull_meV_per_atom": 112, "magnetic_order": "ferromagnetic", "kind_of_order_is_decided_in_this_method": false}, "notes_on_the_results": {"notes": ["By Löwdin's projections, Bi's p orbital along the axis of Vzz holds 1.40 electrons, and the two across it 1.37 each on average. These counts move charge from anions to cations, so they compare only between sites with like neighbours, and to about 0.03 electron. In our tests an imbalance of under 0.2 electron followed the gradient poorly.", "At Ca1, Ca2, Ca3 and Al, a coarser mesh of k-points may change the gradient by up to a quarter, or by 0.04 × 10²¹ V/m² where it is small.", "Where the asymmetry is near 1, Vzz's sign and axis say little.", "The remaining notes are on the crystal's structure and ground state.", "The magnetic order is undecided, since the lowest states are too close to rank with confidence. DFT often gives a metal weak moments that the real one lacks, so this one's may not be real."]}, "run_times": {"this_property": ["r²SCAN single point with electric field gradients, 2 runs (11 atoms, spin-polarised, 800 eV cutoff): 92 s (240 k-points) and 2.9 min (540 k-points) on 16 vCPUs (Intel Xeon).", "r²SCAN single point (11 atoms, 240 k-points, spin-polarised): 41 s on 16 vCPUs (AMD EPYC).", "Together these used 82 vCPU-minutes."]}}